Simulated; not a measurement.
{"formula": "YCu2Si2", "space_group": "I4/mmm", "property": "Raman spectrum", "method": {"name": "harmonic modes at Γ, from force constants by perturbation theory in r²SCAN", "program": "The DFT code, with our own scripts for the modes and their symmetries", "known_error": "In our tests on 8 metals, half of 23 measured Raman lines were met within 2.1%, but three were 13 to 15% off."}, "notes": ["Only a few kinds of bond are examined in naming a mode's motion, so it may also stretch others.", "The lines' areas aren't calculated.", "The k-points can move a metal's low modes far: in our tests a denser mesh raised one by half in one metal, and made a large imaginary one real in another."], "caution": "Some of these results are doubtful; see the notes after them.", "values": {"lines_allowed_by_symmetry": 4, "strongest_line_cm-1": null, "strongest_line_percent_of_area": null, "strongest_line_efficiency_1e-9_per_cm_per_sr": null, "total_efficiency_1e-9_per_cm_per_sr": null, "lines": [{"frequency_cm-1": 119, "symmetry": "Eg", "kinetic_energy_and_motion": "Cu 84%, Si 16%"}, {"frequency_cm-1": 155, "symmetry": "B1g", "kinetic_energy_and_motion": "Cu 100%"}, {"frequency_cm-1": 328, "symmetry": "Eg", "kinetic_energy_and_motion": "Si 84%, Cu 16%; stretches Cu–Si"}, {"frequency_cm-1": 446, "symmetry": "A1g", "kinetic_energy_and_motion": "Si 100%; stretches Si–Si and Cu–Si"}], "optical_modes_by_where_symmetry_allows_them": {"Raman": "A1g + B1g + 2Eg", "infrared": "2A2u + 2Eu"}}, "structure": {"cell": {"a": 3.963, "c": 9.922}, "sites": [["Y", "2a", 0, 0, 0], ["Cu", "4d", 0, 0.5, 0.25], ["Si", "4e", 0, 0, 0.3816]], "relaxed_in": "r²SCAN", "starting_structure": "a calculated one from the Materials Project"}, "ground_state": {"method": "r²SCAN", "program": "dft", "energy_above_hull_meV_per_atom": 0, "magnetic_order": "none"}, "notes_on_the_results": {"notes": ["In r²SCAN the crystal has no gap, so any laser would be in resonance.", "A separate calculation of its harmonic spectrum, by frozen waves, found no imaginary mode at its own wavevectors."]}, "run_times": {"this_property": ["r²SCAN DFPT Γ-point phonons with their ground state (5 atoms, 1,125 k-points): 2.1 min on 16 vCPUs (AMD EPYC)."]}}